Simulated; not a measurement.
{"formula": "S", "space_group": "C222_1", "property": "refractive index and optical absorption", "method": {"name": "r²SCAN+rVV10 by independent particles, moved to HSE06's gap, without excitons, local fields, phonons or spin–orbit coupling", "program": "dft", "known_error": "In our tests on 54 crystals with direct gaps over 1.2 eV, it missed the refractive index measured below the gap by 3% on average, while Abbe numbers were about a quarter too high, and absorption near the edge was often only half the measured."}, "notes": ["Local fields would lower the index and the absorption most for light polarised perpendicular to its chains.", "The onsets share the error of HSE06's gap. In our tests on 150 semiconductors to which it gave 1 to 4 eV, HSE06 missed the measured gap by 0.3 eV on average, and was up to about 1 eV too narrow in ionic ones.", "Coordinates of k are in the reciprocal axes of the conventional cell.", "The remaining notes are on the crystal's structure and ground state.", "Another structure of this formula, a measured one (COD 9011362) in space group Fddd, made of separate S₈ molecules, lies 29 meV per atom below the crystal.", "The gap in r²SCAN+rVV10 is typically 20 to 30% too narrow, by our tests."], "values": {"refractive_index_at_long_wavelengths": 2.39, "electronic_permittivity": 5.7, "refractive_index_at_589_nm": 2.58, "refractive_index_at_589_nm_by_polarisation": {"along a": 2.43, "along b": 2.29, "along c": 2.98}, "birefringence_at_long_wavelengths": 0.494, "birefringence_at_589_nm": 0.687, "abbe_number": 7.2, "onset_of_direct_absorption_at_1_per_μm_eV": 2.8, "onset_above_band_gap_eV": 0.18, "onset_of_direct_absorption_at_10_per_μm_eV": 2.94, "direct_absorption_at_589_nm_per_μm": 0, "efficiency_of_an_ideal_solar_cell_0.5_μm_thick_by_direct_absorption_percent": 6.5}, "measured": ["Measured on S (Fddd): refractive index 2.038 (native sulphur).", "Measured on S (amorphous): refractive index 1.998 (at 589 nm, 298 K).", "Measured on S (α, orthorhombic, Fddd): refractive index 2.0377 (at 589 nm, orthorhombic).", "Measured on S (orthorhombic, Fddd): refractive index 2.04 (at 589 nm, single value).", "Measured on S (amorphous): refractive index 2.02 (at 589 nm).", "Measured on S (rhombic, Fddd): size of the birefringence 0.29 (at 589 nm).", "Measured on S (α, orthorhombic, Fddd): size of the birefringence 0.288 (at 589 nm)."], "structure": {"cell": {"a": 5.243, "b": 7.916, "c": 4.771}, "sites": [["S", "8c", 0.1697, 0.0977, 0.1583]], "relaxed_in": "r²SCAN+rVV10", "starting_structure": "a calculated one from the Alexandria database"}, "ground_state": {"method": "r²SCAN+rVV10", "program": "dft", "energy_above_hull_meV_per_atom": 29, "magnetic_order": "none"}, "notes_on_the_results": {"notes": ["Every transition is moved up by 0.78 eV, which makes the least direct gap 2.80 eV, as in HSE06. The band gap in HSE06 is 2.61 eV, and without phonons nothing is absorbed between the two.", "The transition across r²SCAN+rVV10's least direct gap, at a point near k = (0.33, 0, 0), is allowed: its Kane energy 2|p|²/m is 1.33 eV, as a mean over polarisations (0.00 along a, 0.58 along b and 3.4 along c).", "Some polarisation reaches 1 per μm at 2.80 eV, and at 3.06 eV all of them do, a spread of 0.26 eV. By axis, it is first reached at 3.06 eV along a, 2.80 eV along b and 2.80 eV along c.", "Up to 10 eV, the mean ε₂, smoothed by 0.1 eV, has peaks of 6.2 at 4.0 eV and 6.8 at 5.4 eV.", "Sunlight (AM1.5G) offers 4.9 mA/cm² above the band gap of 2.61 eV, of which a film 500 nm thick on a mirror, with no reflection at its front, absorbs 3.1 by direct transitions. With only the radiative loss of a perfect absorber with that gap, a film's efficiency would be 6.5%."]}, "run_times": {"this_property": ["HSE06 single point with band energies (4 atoms, 90 k-points, bands at 4 k-points): 7 s on 16 vCPUs (AMD EPYC).", "r²SCAN+rVV10 single point with independent-particle optics (4 atoms, 180 k-points, 45-point k-mesh for the optics, 31 bands, k·p interpolation between the k-points): 22 s on 4 vCPUs (Intel Xeon).", "r²SCAN+rVV10 single point with independent-particle optics (4 atoms, 180 k-points, 1 k-point for the optics, 8 empty bands): 12 s on 4 vCPUs (Intel Xeon).", "Together these used 4.1 vCPU-minutes."]}}